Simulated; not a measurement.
{"formula": "EuNi2", "space_group": "Fd-3m", "property": "electric field gradients and quadrupole couplings", "method": {"name": "r²SCAN", "program": "our DFT code", "known_error": "In our tests on 74 crystals, none a known magnet or with a U, 83 quadrupole couplings lay typically 10% from the measured ones, but small ones can be far off, and in four salts with nearly degenerate d orbitals Fe's Mössbauer splittings were mostly 1.6 to 3 times too large."}, "notes": ["The gradients are for atoms at rest. Vzz is the tensor's principal value of largest size. A coupling is the size of eQVzz/h, for the isotope's tabulated quadrupole moment Q (Stone, IAEA, INDC(NDS)-0833, 2021).", "Spin–orbit coupling is left out, which can move the gradients at and beside Eu. In our tests it moved some heavy elements' by next to nothing, and Bi's in Bi₂Se₃ by over half.", "The gradient at Ni is less sure than the known error says. In our repeats of gradients over 0.3 × 10²¹ V/m² that passed our other checks, our DFT code's and VASP's sizes differed by over a quarter at 17 of 48 sites of Ni and 12 of 44 of Ir, against 4% of all others.", "The gradients are those of the magnetic state, whose order, uneven filling of the orbitals or slight distortion can give a site a gradient or an asymmetry that the structure's symmetry forbids. Where it makes a site's atoms differ, the largest is given. An NQR line leaves out the hyperfine field of that order, which would split it.", "The remaining notes are on the crystal's structure and ground state.", "r²SCAN puts Eu's filled 4f levels too high, which narrows the gap of a compound of divalent Eu or closes it, and its volume can be 5% too small.", "r²SCAN can choose the wrong magnetic order in a metal."], "values": {"sites": {"Eu": {"Vzz_1e21_V_per_m2": 0.0}, "Ni": {"Vzz_1e21_V_per_m2": -2.62, "asymmetry": 0.0, "Vzz_axis": "along ⟨111⟩", "isotope": "61Ni", "quadrupole_coupling_size_MHz": 10.3, "highest_NQR_line_MHz": 5.13}}}, "structure": {"origin_choice": 2, "cell": {"a": 7.216}, "sites": [["Eu", "8a", 0.125, 0.125, 0.125], ["Ni", "16d", 0.5, 0.5, 0.5]], "relaxed_in": "r²SCAN", "starting_structure": "a calculated one from the Open Quantum Materials Database"}, "ground_state": {"method": "r²SCAN", "program": "our DFT code", "energy_above_hull_meV_per_atom": 0, "magnetic_order": "ferrimagnetic"}, "notes_on_the_results": {"notes": ["Among the atoms of Ni, Vzz lies along 4 different directions.", "By Löwdin's projections, Ni's d orbitals hold 8.86 electrons, and dxy + dx²−y² − (dxz + dyz)/2 − dz² is +0.12, with z along the axis of Vzz. These counts move charge from anions to cations, so they compare only between sites with like neighbours, and to about 0.03 electron. A positive imbalance makes Vzz more positive, but uneven p orbitals, which aren't counted, often outweigh it."]}, "run_times": {"this_property": ["Our DFT code, r²SCAN single point with electric field gradients (6 atoms, 16×16×16 k-mesh, spin-polarised): 36 s on 16 vCPUs (Intel Xeon).", "Our DFT code, r²SCAN single point with electric field gradients (6 atoms, 2,000 k-points, spin-polarised): 55 s on 4 vCPUs (Intel Xeon).", "Our DFT code, r²SCAN single point (6 atoms, 1,024 k-points, spin-polarised): 50 s on 4 vCPUs (Intel Xeon).", "Together these used 17 vCPU-minutes."]}}